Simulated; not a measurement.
{"formula": "NbAs", "space_group": "I4_1md", "property": "core-level shift in X-ray photoemission", "of": {"line": "As 3d", "reference": "arsenic, in space group 166"}, "method": {"name": "r²SCAN without spin–orbit coupling, with a core electron lifted to the Fermi level on one atom in a supercell of 36 atoms, and the valence electrons relaxed (ΔSCF). Our own script subtracts the reference crystal's result", "program": "VASP 6.6.1", "known_error": "In our tests on 43 lines of metals it missed the measured shifts by 0.3 eV on average, and Pd's and Pt's in intermetallics were about 0.6 too high."}, "notes": ["A positive shift is a higher binding energy than the reference's. The initial-state part is from the level's depth in the ground state, and the screening part is positive where the hole is screened less well than in the reference. Satellites, vibrations and surfaces are left out.", "The level's depth is from the crystal's own cell, and the screening part from two runs of the supercell with the same settings, with the hole and without. There the hole's atom is a species of its own, and the others may have softer PAW files.", "The reference was calculated at its measured structure."], "caution": "Some of these results are doubtful; see the notes after them.", "values": {"binding_energy_from_the_fermi_level_eV": 40.54, "binding_energy_shift_eV": -1.16, "initial_state_part_eV": -1.16, "screening_part_eV": 0.0, "counted_from": "the Fermi level", "reference_counted_from": "the Fermi level"}, "structure": {"cell": {"a": 3.458, "c": 11.763}, "sites": [["Nb", "4a", 0, 0, 0], ["As", "4a", 0, 0, 0.4178]], "relaxed_in": "r²SCAN", "starting_structure": "a measured one from the Crystallography Open Database"}, "ground_state": {"method": "r²SCAN", "program": "our DFT code", "energy_above_hull_meV_per_atom": 0, "magnetic_order": "none"}, "notes_on_the_results": {"notes": ["In the supercell of the reference, arsenic, the hole raises the Fermi level by 0.2 eV, so these energies may all be too low by up to that much.", "The remaining notes are on the crystal's structure and ground state.", "Only estimates put some other structures of this formula higher, so one may still be lower. They rest partly on a stored DFT result in ABINIT's r²SCAN, shifted by a fit to the scale of our DFT code's r²SCAN, and partly on a structure that a learned potential relaxed, and DFT didn't.", "The ground state's bands, in r²SCAN, touch or overlap only slightly, and that functional can close a real gap."]}, "run_times": {"this_property": ["VASP, r²SCAN ground state with its core levels, 2 runs: 33 s (2 atoms, 5,488 k-points) and 40 s (4 atoms, 3,087 k-points) on 16 vCPUs (AMD EPYC).", "VASP, r²SCAN ΔSCF core-level binding energy from a ground state and a core-hole run, 2 runs: 2.6 min (32 atoms, 28 k-points) and 4.1 min (36 atoms, 45 k-points) on 16 vCPUs (AMD EPYC).", "Together these used 2.1 vCPU-hours.", "Its runs, timed or not, include those on its reference."]}}